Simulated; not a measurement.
{"formula": "MnI2", "space_group": "P-3m1", "property": "relaxed structure and ground state", "method": {"name": "PBEsol", "program": "VASP 6.6.1", "in_general": "The crystal is relaxed with density functional theory in VASP, a plane-wave PAW code, using PBEsol, a GGA functional, with spin. DFT starts from a learned potential's guess (PET-MAD or PET-OMat) where that lies near the starting structure, and from the starting structure too where the guess goes far. A few collinear magnetic orders are tried wherever a moment survives, and the relaxation keeps the starting symmetry unless such an order lowers it. All this is at 0 K, for perfectly ordered crystals, without zero-point energy, spin–orbit coupling, a Hubbard U or long-range dispersion forces. VASP gives the energies, forces and stresses, and our own optimiser moves the atoms and the cell, with the stress corrected for the finite cutoff.", "caveats": ["Spin–orbit coupling, which is left out, may narrow this gap. In our tests on 207 iodides, pooled over methods from PBE and r²SCAN to hybrids and G₀W₀, it took 0.2 eV off the gap in the median, and up to 0.5."]}, "caution": "Some of these results are doubtful; see the notes after them.", "values": {"volume_Å3_per_atom": 32.63, "density_g_per_cm3": 5.24, "formation_energy_eV_per_atom": -0.322, "band_gap_eV": 1.38, "least_direct_gap_eV": 1.41, "magnetic_order": "antiferromagnetic", "net_spin_moment_μB_per_formula_unit": 0.0, "largest_atomic_spin_moment_μB": 4.34}, "structure": {"cell": {"a": 4.052, "c": 6.884}, "sites": [["Mn", "1a", 0, 0, 0], ["I", "2d", "1/3", "2/3", 0.2369]], "relaxed_in": "PBEsol", "starting_structure": "a calculated one from the Materials Project", "before_relaxation": {"space_group": "P-3m1", "cell": {"a": 4.169, "c": 7.146}, "sites": [["Mn", "1a", 0, 0, 0], ["I", "2d", "1/3", "2/3", 0.2309]]}}, "measured": ["Measured at an unlisted temperature: a = 4.160 Å and c = 6.820 Å (Wyckoff, Crystal Structures, volume 1, 1963; COD 9009110). The relaxed volume is 4.2% smaller. Only the cell is compared, since that entry's coordinates are uncertain."], "notes_on_the_results": {"notes": ["Relaxed MnI₂: space group P-3m1, 3 atoms in the primitive cell, 32.63 Å³ per atom, 5.24 g/cm³", "Neighbours: Mn has 6 I at 2.85 Å [MnI₆ octahedron]. I has 3 Mn at 2.85 Å.", "The strongest bonds, judged by their lengths, form layers, and the shortest contact between those is I–I at 4.31 Å.", "Formation energy: −0.322 eV per atom, from α-Mn (space group I-43m, taken as ferrimagnetic, unlike the real metal) and solid I₂ (space group Cmce).", "Magnetism: antiferromagnetic, with no net moment. Spins are opposed in 2/3 of the Mn–Mn pairs at 4.05 Å. The moments within atomic spheres, whose radii are about 0.4 of each atom's shortest bond and so grow with it, are Mn ±4.34 μB.", "This is the lowest state found from six collinear starts. On the structure relaxed from parallel spins, rougher runs with fewer k-points give the states these energies in meV per Mn, by the share of Mn–Mn pairs that are opposed: this order (2/3 at 4.06 Å, all at 6.91 Å and 1/3 at 7.04 Å), −26; 2/3 at 4.06 Å, none at 6.91 Å and 1/3 at 7.04 Å, −26; 2/3 at 4.06 Å, none at 6.91 Å and 2/3 at 7.04 Å, −24; 2/3 at 4.06 Å, all at 6.91 Å and 2/3 at 7.04 Å, −23; parallel, 0. With each relaxed and with the full k-points, this state lies 27 meV per Mn below parallel spins. The list leaves out further states, from −5.2 up.", "By our own fit to the orders' energies, the Mn–Mn pairs at 4.06 Å favour opposed spins, yet this order has 1/3 of them parallel. So a non-collinear order, which this search leaves out, is likely to be lower.", "This order strains the crystal by up to 0.3% and shifts atoms by up to 0.02 Å, which is averaged out in the structure above.", "Band gap (PBEsol): 1.38 eV, indirect. The least direct gap is 1.41 eV. That is in the zone of the magnetic cell, which is 4 times as large as the crystal's primitive cell and folds its bands. Spin–orbit coupling, which is left out, may narrow this gap. In our tests on 207 iodides, pooled over methods from PBE and r²SCAN to hybrids and G₀W₀, it took 0.2 eV off the gap in the median, and up to 0.5."]}, "run_times": {"this_calculation": ["VASP, PBEsol single point, 9 runs (spin-polarised): from 15 s (3 atoms, 192 k-points, light settings) to 4.8 min (12 atoms, 48 k-points, light settings) on 16 vCPUs, summing to 9.9 min.", "The learned potential PET-OMat, finite-difference Hessian to precondition DFT's relaxation, 7 runs: from 7 s (3 atoms) to 11 s (6 atoms) on 4 vCPUs (Intel Xeon), summing to 62 s.", "VASP, PBEsol relaxation, 7 runs (spin-polarised): from 45 s (3 atoms, 144 k-points, 3 steps) to 9.2 min (12 atoms, 72 k-points, 3 steps) on 16 vCPUs, summing to 27 min.", "VASP, PBEsol single point with band energies (12 atoms, 72 k-points, bands at 127 k-points, spin-polarised): 12 min on 16 vCPUs (AMD EPYC).", "Together these used 13 vCPU-hours."]}}